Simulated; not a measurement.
{"formula": "Li3PO4", "space_group": "Pmn2_1", "property": "point defect", "of": {"defect": "Mn on Li's site", "site_is_one_of": [["Li", "2a", 0, 0.1581, 0], ["Li", "4b", 0.2473, 0.3272, 0.5009]]}, "method": {"name": "HSE06 supercell at one k-point, with the atoms held where r²SCAN left them after a search in PBEsol, and corrected for its size", "program": "VASP 6.6.1, with our DFT code for the band gap and the permittivities, and pydefect 0.10.1 for the correction", "known_error": "Twelve levels of V to Ni in five semiconductors, none an oxide or halide, lay 0.2 eV too near the valence band on average and up to 0.75."}, "notes": ["Charges from +4 to −4 were calculated, in a supercell of 128 atoms whose images lie 11.4 Å apart. There, at one mean-value k-point, away from Γ, VASP relaxed 56 defect structures with PBEsol, and then, with r²SCAN, the best at each charge that the defect held. A relaxation stops, often at its first step in the second functional, once it is predicted to gain under 4 meV more in the first or 8 meV in the second, and that gain is counted. One that runs out of steps may have up to 50 meV left. The size correction (after Kumagai and Oba) uses a static permittivity of 5.0 to 5.7 by axis.", "Only the nearest neighbours are listed, so longer bonds may be left out.", "The remaining notes are on the crystal's structure and ground state.", "The gap in r²SCAN is typically 20 to 30% too narrow, by our tests."], "caution": "Some of these results are doubtful; see the notes after them.", "structure": {"cell": {"a": 6.086, "b": 5.213, "c": 4.83}, "sites": [["Li", "2a", 0, 0.1581, 0], ["Li", "4b", 0.2473, 0.3272, 0.5009], ["P", "2a", 0, 0.8254, 0.509], ["O", "2a", 0, 0.1065, 0.4072], ["O", "2a", 0, 0.8198, 0.8285], ["O", "4b", 0.2082, 0.6865, 0.4026]], "relaxed_in": "r²SCAN", "starting_structure": "a measured one from the Crystallography Open Database"}, "values": {"host_band_gap_eV": 8.01, "stable_charges": [2, 1, -1, -2], "transition_levels": [{"charges": "+2/+1", "above_valence_band_eV": 0.78, "below_conduction_band_eV": 7.23}, {"charges": "+1/-1", "above_valence_band_eV": 6.2, "below_conduction_band_eV": 1.81}, {"charges": "-1/-2", "above_valence_band_eV": 7.82, "below_conduction_band_eV": 0.19}]}, "ground_state": {"method": "r²SCAN", "program": "our DFT code", "energy_above_hull_meV_per_atom": 0, "magnetic_order": "none"}, "notes_on_the_results": {"notes": ["VASP then ran HSE06 on six of the defect's structures and on the perfect cell, with the atoms held. Those are the states that were stable in r²SCAN or might become so, with any other spin that lay lowest in PBEsol but that neither of the two could hold, and the hybrid hasn't tested any other charge. The valence-band top is the perfect cell's highest level, moved by r²SCAN's step from its k-point to the true top, and the gap of 8.0 eV is HSE06's by our DFT code.", "As the Fermi level rises through the gap, the defect's charge goes from +2 to +1, then −1, then −2. (+2/+1) lies 0.78 eV above the valence-band top and 7.23 eV below the conduction-band bottom. (+1/−1) lies 6.20 eV above the valence-band top and 1.81 eV below the conduction-band bottom. It takes more than one electron at once (negative U), and there the charge 0 lies 0.11 eV higher. (−1/−2) lies 7.82 eV above the valence-band top and 0.19 eV below the conduction-band bottom.", "Counting from the valence-band top, the study from r²SCAN's energies, in the same gap, has (+2/+1) at 1.18 eV; (+1/−1) at 6.09 eV; (−1/−2) at 7.59 eV.", "At a charge of +2, with four unpaired electrons and 95% of the atoms' spin on one Mn, it has 5 O at 1.92 to 2.02 Å, where Li had 4 O at 1.91 to 1.96 Å, and lies 0.3 Å off the site. At a charge of +1, with five unpaired electrons and 96% of the atoms' spin on one Mn, it has 4 O at 2.00 to 2.03 Å, where Li had 4 O at 1.91 to 1.96 Å. At a charge of −1, with five unpaired electrons and 95% of the atoms' spin on one Mn, it has 3 O at 1.88 to 2.17 Å, where Li had 4 O at 1.91 to 1.96 Å (of which 1 O is now 2.32 Å away), and lies 0.4 Å off the site, and one O atom has moved 1.7 Å off its site. At a charge of −2, with four unpaired electrons and 94% of the atoms' spin on one Mn, it has 2 O at 1.89 to 2.20 Å and 1 P at 2.28 Å, where Li had 4 O at 1.91 to 1.96 Å (of which 2 O are now 2.34 to 2.61 Å away), and lies 0.6 Å off the site, and one O atom has moved 1.7 Å off its site.", "In HSE06 some of the charge is in a band at a charge of +4, so that state is left out.", "At a charge of −2, HSE06 leaves a force of 0.8 eV/Å, net of any in the perfect cell, on an atom, so that state might gain up to some tenths of an eV by relaxing.", "At a charge of +4 and −1 at least one starting structure didn't settle, or rearranged the whole cell, and is left out. It didn't settle on every site, so a lower one may have been missed. Where Mn has a partly filled d or f shell, its levels are less sure, since its structures and spins come from semilocal functionals, and a hybrid too can misplace such a shell. That near the conduction-band bottom, and at so high a charge, (−1/−2) may not lie in the gap at all, given the error of the correction for the cell's size.", "HSE06 often makes so wide a gap too narrow, by a few tenths of an eV or, in the widest, by over 2 eV, so levels may lie further from one edge or both than is given, and one just inside the true gap may be missed."]}, "run_times": {"this_property": ["Our DFT code, r²SCAN single point (16 atoms, 72 k-points): 5 s on 4 vCPUs (AMD EPYC 9R45).", "Our DFT code, HSE06 single point with band energies (16 atoms, 36 k-points, bands at 4 k-points): 35 s on 16 vCPUs (AMD EPYC).", "Our DFT code, r²SCAN single point with band energies (16 atoms, 108 k-points, bands at 4 k-points): 9 s on 4 vCPUs (AMD EPYC).", "Our DFT code, r²SCAN DFPT Γ-point phonons, permittivity and Born charges with their ground state (16 atoms, 72 k-points, further k-points of its own for the field's response): 23 s on 16 vCPUs (AMD EPYC).", "pydefect, finite-size charge corrections, 59 runs: 1 to 3 s each on 4 vCPUs, summing to 2.3 min.", "Its runs, timed or not, include those on the perfect crystal, and the semilocal search for the defect's structures."]}}